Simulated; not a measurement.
{"formula": "Ba2Hf3O8", "space_group": "C2/m", "property": "surface energy and band edges", "of": {"face": "(1 0 0)", "termination": "Ba, with 4 O at 1.46 Å beneath it as cut"}, "method": {"name": "r²SCAN on a slab, with HSE06 for the band edges that are marked so", "program": "dft", "known_error": "In our tests on ten faces, ionisation energies were on average 0.4 eV off in HSE06 and 0.8 in r²SCAN, and up to 1.1 and 1.7 too low (MgO), and seven faces' affinities 0.3 and 0.4 eV off on average, and up to 0.9 and 1.2; the surface energy is untested."}, "notes": ["The cut breaks 16.6 Ba–O (2.73 to 2.83 Å) bonds per nm², for the two new faces together.", "The slab is bare and stoichiometric. A learned potential (PET-OMat) chose its cut and starting positions, from which r²SCAN relaxed it, with its middle held. A reconstruction may have been missed.", "The values leave out spin–orbit coupling.", "The remaining notes are on the crystal's structure and ground state.", "The gap in r²SCAN is typically 20 to 30% too narrow, by our tests."], "structure": {"cell": {"a": 12.556, "b": 6.561, "c": 5.521, "beta": 110.33}, "sites": [["Ba", "4i", 0.2811, 0, 0.8343], ["Hf", "2a", 0, 0, 0], ["Hf", "4h", 0, 0.2616, 0.5], ["O", "4i", 0.0907, 0, 0.402], ["O", "4i", 0.3995, 0, 0.5268], ["O", "8j", 0.0947, 0.2153, 0.8855]], "relaxed_in": "r²SCAN", "starting_structure": "a calculated one from the Alexandria database", "slab": {"atoms": 39, "thickness_A": 17.7, "surface_cell": {"a": 5.52, "b": 6.56, "gamma": 90.0}}}, "values": {"surface_energy_J_per_m2": 0.65, "ionisation_energy_eV": 3.27, "electron_affinity_eV": -1.42, "ionisation_energy_hse06_eV": 3.94, "electron_affinity_hse06_eV": -1.76, "tensile_surface_stress_averaged_over_directions_N_per_m": 0.0, "outer_atoms_move_out_from_slab_middle_A": {"Ba": -0.27}}, "ground_state": {"method": "r²SCAN", "program": "dft", "energy_above_hull_meV_per_atom": 104, "magnetic_order": "none"}, "notes_on_the_results": {"notes": ["The slab's lowest empty level lies 1.6 eV below the crystal's conduction band. It isn't counted as a state of the face, since it is bound by under 0.7 eV, if at all, and so probably spreads into the vacuum."]}, "run_times": {"this_property": ["The learned potential PET-OMat, first guess at the structure, which DFT may not use (13 atoms): 9 s on 4 vCPUs (Intel Xeon).", "The learned potential PET-OMat, screening and relaxations of candidate slabs, 3 runs (at most 128 atoms): from 44 s (1 face) to 6.5 min (15 faces) on 16 vCPUs, summing to 8.3 min.", "r²SCAN relaxation in a fixed cell (26 atoms, 9 k-points, cell with vacuum, 5 steps): 51 s on 4 vCPUs (Intel Xeon Platinum 8488C).", "r²SCAN single point, 3 runs: from 8 s (13 atoms, 80 k-points) to 53 s (26 atoms, 16 k-points, cell with vacuum) on 4 vCPUs, summing to 71 s.", "r²SCAN relaxation in a fixed cell, 5 runs (cell with vacuum): from 17 s (26 atoms, 9 k-points, 5 steps) to 91 s (78 atoms, 6 k-points, 6 steps) on 16 vCPUs, summing to 3.5 min.", "r²SCAN single point, 6 runs (cell with vacuum): from 9 s (26 atoms, 12 k-points) to 59 s (78 atoms, 9 k-points) on 16 vCPUs, summing to 2.3 min.", "r²SCAN single point, 3 runs: from 13 s (13 atoms, 60 k-points) to 31 s (26 atoms, 6 k-points, cell with vacuum) on 4 vCPUs (Intel Xeon), summing to 71 s.", "r²SCAN single point with band energies, 3 runs (cell with vacuum): from 26 s (39 atoms, 16 k-points, bands at 22 k-points) to 92 s (78 atoms, 9 k-points, bands at 20 k-points) on 16 vCPUs, summing to 3.4 min.", "r²SCAN single point with band energies, 2 runs (13 atoms, bands at 1 k-point): 7 s (30 k-points) and 8 s (32 k-points) on 4 vCPUs (AMD EPYC).", "HSE06 single point with band energies (13 atoms, 30 k-points, bands at 5 k-points): 15 s on 16 vCPUs (AMD EPYC).", "HSE06 single point, 3 runs (cell with vacuum): from 43 s (26 atoms, 6 k-points) to 2.8 min (52 atoms, 4 k-points) on 16 vCPUs (Intel Xeon), summing to 4.5 min.", "Together these used 6.2 vCPU-hours.", "These runs were for 3 cuts of its faces together."]}}